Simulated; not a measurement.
{"formula": "BaCa6O(PO4)4", "space_group": "R-3m", "property": "surface energy and band edges", "of": {"face": "(1 1 -2 0)", "termination": "2 Ca, with 4 O at 0.64 Å beneath it as cut"}, "method": {"name": "r²SCAN on a slab, with HSE06 for the band edges that are marked so", "program": "dft", "known_error": "In our tests on ten faces, ionisation energies were on average 0.4 eV off in HSE06 and 0.8 in r²SCAN, and up to 1.1 and 1.7 too low (MgO), and seven faces' affinities 0.3 and 0.4 eV off on average, and up to 0.9 and 1.2; the surface energy is untested."}, "notes": ["The band edges are the crystal's own, and leave out the face's states in the gap.", "The cut isn't flat, but goes round some atoms.", "The cut breaks 15.6 Ca–O (2.38 to 2.49 Å) and 3.9 Ba–O (2.82 Å) bonds per nm², for the two new faces together.", "The slab is bare and stoichiometric. A learned potential (PET-OMat) chose its cut and starting positions, from which r²SCAN relaxed it, with its middle held. A reconstruction may have been missed.", "The remaining notes are on the crystal's structure and ground state.", "A measured crystal that otherwise matches it is reported with a distortion to a lower symmetry, which the calculated one lacks.", "The gap in r²SCAN is typically 20 to 30% too narrow, by our tests."], "structure": {"cell": {"a": 7.094, "c": 25.054}, "sites": [["Ba", "3a", 0, 0, 0], ["Ca", "18h", 0.1553, 0.8447, 0.4361], ["P", "6c", 0, 0, 0.1334], ["P", "6c", 0, 0, 0.317], ["O", "3b", 0, 0, 0.5], ["O", "6c", 0, 0, 0.1951], ["O", "6c", 0, 0, 0.3792], ["O", "18h", 0.1174, 0.8826, 0.7048], ["O", "18h", 0.1187, 0.8813, 0.1146]], "relaxed_in": "r²SCAN", "starting_structure": "a measured one from the Crystallography Open Database", "slab": {"atoms": 140, "thickness_A": 17.7, "surface_cell": {"a": 9.3, "b": 11.7, "gamma": 109.4}}}, "values": {"surface_energy_J_per_m2": 0.85, "ionisation_energy_eV": 4.3, "electron_affinity_eV": -0.69, "ionisation_energy_hse06_eV": 5.04, "electron_affinity_hse06_eV": -1.02, "filled_surface_states_above_valence_top_eV": 0.38, "tensile_surface_stress_averaged_over_directions_N_per_m": 0.1, "outer_atoms_move_out_from_slab_middle_A": {"Ca": -0.34}}, "ground_state": {"method": "r²SCAN", "program": "dft", "energy_above_hull_meV_per_atom": 0, "magnetic_order": "none"}, "notes_on_the_results": {"notes": ["The slab's lowest empty level lies 1.4 eV below the crystal's conduction band. It isn't counted as a state of the face, since it is bound by under 0.7 eV, if at all, and so probably spreads into the vacuum.", "The remaining notes are on the crystal's structure and ground state.", "The crystal's relaxation began in space group C2/m with 28 atoms in the primitive cell, and ended within 0.03 Å of the higher symmetry of space group R-3m."]}, "run_times": {"this_property": ["The learned potential PET-OMat, first guess at the structure, which DFT may not use (28 atoms): 9 s on 4 vCPUs (AMD EPYC).", "The learned potential PET-OMat, screening and relaxations of candidate slabs, 5 runs: from 3.6 min (at most 128 atoms, 1 face) to 27 min (at most 128 atoms, 12 faces) on 16 vCPUs, summing to 55 min.", "r²SCAN relaxation in a fixed cell, 8 runs (cell with vacuum): from 36 s (56 atoms, 6 k-points, 6 steps) to 2.6 min (168 atoms, 4 k-points, 7 steps) on 16 vCPUs (AMD EPYC), summing to 11 min.", "r²SCAN single point, 17 runs: from 15 s (56 atoms, 30 k-points) to 4.1 min (84 atoms, 48 k-points, cell with vacuum) on 16 vCPUs (AMD EPYC), summing to 17 min.", "r²SCAN single point, 4 runs (28 atoms): from 17 s (36 k-points) to 24 s (42 k-points) on 4 vCPUs (AMD EPYC), summing to 86 s.", "r²SCAN single point with band energies, 4 runs (cell with vacuum): from 1.7 min (84 atoms, 9 k-points, bands at 17 k-points) to 6.5 min (168 atoms, 6 k-points, bands at 14 k-points) on 16 vCPUs (AMD EPYC), summing to 14 min.", "r²SCAN single point with band energies, 2 runs (28 atoms, bands at 1 k-point): 10 s (16 k-points) and 11 s (3×3×3 k-mesh) on 4 vCPUs (AMD EPYC).", "HSE06 single point with band energies (28 atoms, 16 k-points, bands at 1 k-point): 27 s on 16 vCPUs (AMD EPYC).", "HSE06 single point, 4 runs (cell with vacuum): from 59 s (56 atoms, 4 k-points) to 2.5 min (84 atoms, 4 k-points) on 16 vCPUs (AMD EPYC), summing to 7.6 min.", "Together these used 28 vCPU-hours.", "These runs were for 5 cuts of its faces together."]}}